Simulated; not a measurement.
{"formula": "(O2)SnF5", "space_group": "C2", "property": "Bader charges", "method": {"name": "r²SCAN+rVV10, with Bader's analysis of the density", "program": "our DFT code", "known_error": "In our tests on over 100 crystals, our DFT code's and VASP's mean charges of an element differed by 0.01 e in the median, and by about 0.3 e at most, in perchlorates, where our DFT code's match a calculation with all the electrons."}, "notes": ["Sites are numbered by element in the order of the structure's list, and are given only where an element's atoms differ by 0.05 e or more.", "A Bader charge is not an oxidation state: in a salt it's usually smaller, and in an alloy it also counts how the atoms share the space.", "Our own script averages the atoms' charges, and gives any maximum of the density on a bond between two like atoms of a non-metal or metalloid to those atoms.", "The values leave out spin–orbit coupling.", "The remaining notes are on the crystal's structure and ground state.", "Where the moments lie on non-metals, the gap in r²SCAN+rVV10 can be far narrower than a hybrid functional's.", "r²SCAN+rVV10 can choose the wrong magnetic order, or give one to a crystal that really has none."], "caution": "The crystal's structure or ground state is in some doubt; see the notes after the results.", "structure": {"cell": {"a": 9.008, "b": 4.094, "c": 6.628, "beta": 117.82}, "sites": [["Sn", "2a", 0, 0, 0], ["O", "2b", 0, 0.5297, 0.5], ["O", "2b", 0, 0.8076, 0.5], ["F", "2a", 0, 0.4984, 0], ["F", "4c", 0.1397, -0.0063, 0.843], ["F", "4c", 0.1917, 0.9956, 0.2969]], "relaxed_in": "r²SCAN+rVV10", "starting_structure": "a calculated one from the Alexandria database"}, "values": {"mean_charges_e": {"Sn": 2.84, "O": 0.3, "F": -0.69}, "charges_of_unlike_sites_e": {"O1": 0.28, "O2": 0.33, "F1": -0.76, "F2": -0.64, "F3": -0.7}, "mean_basin_volumes_Å3": {"Sn": 9.3, "O": 11.3, "F": 15.2}}, "ground_state": {"method": "r²SCAN+rVV10", "program": "our DFT code", "energy_above_hull_meV_per_atom": 0, "magnetic_order": "ferromagnetic", "kind_of_order_is_decided_in_this_method": false}, "notes_on_the_results": {"notes": ["The remaining notes are on the crystal's structure and ground state.", "The magnetic order is undecided, since the lowest states are too close to rank with confidence."]}, "run_times": {"this_property": ["Our DFT code, r²SCAN+rVV10 single point with Bader charges (8 atoms, 384 k-points, spin-polarised): 16 s on 16 vCPUs (AMD EPYC)."]}}